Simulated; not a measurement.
{"formula": "TiNb6Rh", "space_group": "Cmmm", "property": "optical response and colour of a metal", "method": {"name": "r²SCAN", "program": "dft", "known_error": "In our tests on 21 metals, its reflectance near 633 nm missed the measured one by 4 percentage points in the median, but by 19 to 28 in copper, TiN and AuAl₂, and in an earlier test by 38 in VN."}, "notes": ["The spectrum is that of independent particles, without local fields or spin–orbit coupling. The free electrons' damping isn't calculated, but taken as 0.1 eV. The transitions between bands are smeared by 0.1 eV, and their lifetimes, which would smooth peaks and dips, are left out.", "A reflectance is a flat surface's at normal incidence, and the colour is that of its mirror reflection in daylight. They and ε are means over polarisations. The film is free-standing and has that mean ε, and the sunlight is AM1.5G. The sphere is far smaller than the wavelength, and a value for a range is a mean over photon energy.", "These are the figures of the magnetic order that is given, and can change much with that order. The plasma energy and colour can be far off if the moments are false.", "The lowest plasmon is taken as the first energy at which ε₁ rises through zero with an ε₂ under 2, or under 5 if that zero is sharp. The strongest peak of energy loss can lie far higher. Over 8 eV ε₁ often grazes zero, so the plasmon can be many eV wide, and another zero could have counted. Its energy hasn't been tested against measurement."], "caution": "The crystal's structure or ground state is in some doubt; see the notes after the results.", "values": {"unscreened_plasma_energy_of_free_electrons_eV": 5.24, "least_unscreened_plasma_energy_over_polarisations_eV": 4.64, "polarisation_of_plasmon_and_onset": "along a", "lowest_plasmon_eV": 10.7, "interband_onset_eV": null, "reflectance_percent": {"450 nm": 58, "550 nm": 65, "633 nm": 67, "650 nm": 67}, "permittivity_at_633_nm": {"ε1": -11, "ε2": 28}, "interband_ε2": {"0.5 eV": 116, "0.75 eV": 83, "1 eV": 67, "1.25 eV": 53, "1.5 eV": 37, "2 eV": 27, "3 eV": 17, "5 eV": 14}, "plasmonic_quality_−ε1/ε2_at_633_nm": 0.39, "colour_CIELAB": {"L*": 84, "a*": -1, "b*": 6, "C*": 6}, "sunlight_absorbed_by_an_opaque_piece_percent": 30, "daylight_through_a_10_nm_film_percent": 16, "width_of_hyperbolic_range_eV": 0.0, "absorption_of_a_small_sphere_in_water_um2_per_um3": {"400 to 700 nm": 12, "700 to 1350 nm": 2.9}, "mean_interband_ε2_from_800_to_2500_nm": 68}, "structure": {"cell": {"a": 6.545, "b": 9.119, "c": 4.606}, "sites": [["Ti", "2a", 0, 0, 0], ["Nb", "4e", 0.25, 0.25, 0], ["Nb", "4h", 0.2529, 0, 0.5], ["Nb", "4j", 0, 0.246, 0.5], ["Rh", "2b", 0.5, 0, 0]], "relaxed_in": "r²SCAN", "starting_structure": "a calculated one from the Alexandria database"}, "ground_state": {"method": "r²SCAN", "program": "dft", "energy_above_hull_meV_per_atom": 78, "magnetic_order": "ferromagnetic", "kind_of_order_is_decided_in_this_method": false}, "notes_on_the_results": {"notes": ["The free electrons' plasma energy is 5.24 eV (6.2 along a, 4.8 along b and 4.6 along c). The plasmon is given for light polarised along a, where the crystal conducts best. With the transitions between bands, the lowest plasmon lies at 10.70 eV, where that polarisation's ε₁ rises through zero and ε₂, with the free electrons' part, is 1.2.", "For light polarised along a, the ε₂ of the transitions between bands is already over 1 at 0.3 eV, the lowest energy that is looked at, so no onset is given. A clear window, in which it stays under 1 just above the plasmon, is looked for only where the plasmon lies under 5 eV.", "At 633 nm, depending on the polarisation, it reflects 69% along a, 66% along b and 65% along c, a contrast of 4 points.", "The absorption of a small sphere of it in water has no strong, clear peak between 0.5 and 5 eV, but rises to 33 μm² per μm³ by 5 eV. The sphere's plasmon needs ε₁ near −3.5 and a small ε₂.", "The remaining notes are on the crystal's structure and ground state.", "The magnetic order is undecided, since the lowest states are too close to rank with confidence. DFT often gives a metal weak moments that the real one lacks, so this one's may not be real."]}, "run_times": {"this_property": ["r²SCAN single point with independent-particle optics (8 atoms, 672 k-points, 336-point k-mesh for the optics, 138 bands, k·p interpolation between the k-points, spin-polarised): 2.5 min on 16 vCPUs (Intel Xeon)."]}}